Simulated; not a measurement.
{"material": "amorphous Ta₀.₈Zr₀.₂O₂.₄ on InAs", "family": "amorphous insulators on silicon, germanium and other cubic channels", "design": {"channel": "InAs", "host": "Ta", "guest": "Zr", "share": 0.2, "nitrogen": 0}, "what": "one cell of amorphous Ta₀.₈Zr₀.₂O₂.₄", "formula": "Ta24Zr6O72", "method": "Quenched from the melt with the learned potential PET-MAD, which also gave the vibrations, and relaxed with its cell in r²SCAN (our DFT code). The gap with vibrations is from one snapshot, so its difference from the gap at rest is noisy. A gap is at Γ. It passes over one filled level for every 20 anions, and up to as many empty ones that are spread over fewer than ten atoms. The optical permittivity is from r²SCAN in VASP.", "check_against_measurements": {"summary": "This method failed its check, against internal photoemission from one group on 12 channels and photoemission from seven groups on silicon. Between channels, a change in the insulator's conduction edge over the channel's valence edge was 0.68 eV off (root mean square), where 0.5 was allowed and predicting no change gives 0.70. A change of insulator was 0.69 eV off for electrons, against 0.64, and 0.87 for holes, against 0.92. Without silica, both were about twice as far off as predicting no change. Against internal photoemission, the conduction edges of insulators other than silica lay 0.5 eV too low on silicon, on average, and 0.5 eV too high on germanium. Barriers for holes were 0.7 eV too high on average, and Al₂O₃'s and HfO₂'s on silicon 0.9 to 2.3 eV too high. Nine of the alloy channels weren't compared, SiGe among them. The channel's gap, which the barrier for electrons subtracts, is unchecked, as are the density, the permittivity and the bonds.", "properties": {}}, "caveats": ["By our own rule, a cell is partly crystallised if its cations' strongest Bragg peak is over half a perfect crystal's. Glassy ones have 0.15 to 0.4 of it, and some lie between.", "The hybrid's gaps of these glasses can miss those of real films by about 2 eV either way. Silica's is 9.9 eV against a measured 8.9 (Afanas'ev and Stesmans, 2000)."], "quench_ps": 13.8, "partly_crystallised": false, "density_g_cm3": 6.18, "optical_permittivity_zz": 3.776, "gap_ev": {"r2scan": 4.095, "hse06": 5.153, "dielectric_dependent_pbe0": 6.058, "dielectric_dependent_pbe0_with_vibrations": 5.746}, "cations": {"Ta": {"anions_around": 5.542, "median_bond_angstrom": 1.95}, "Zr": {"anions_around": 6.0, "median_bond_angstrom": 2.083}}, "largest_force_left_ev_angstrom": 0.036, "structure_from_learned_potential": {"lattice_angstrom": [[11.713, 0.0, 0.0], [0.0, 11.713, 0.0], [0.0, 0.0, 11.713]], "sites_fractional": [["Ta", 0.8949, 0.1183, 0.0968], ["Ta", 0.3524, 0.3882, 0.4399], ["O", 0.4769, 0.5136, 0.7684], ["O", 0.9563, 0.5078, 0.0622], ["Zr", 0.4834, 0.8818, 0.9498], ["O", 0.3768, 0.7243, 0.7096], ["O", 0.8139, 0.7436, 0.476], ["Ta", 0.7716, 0.9143, 0.796], ["O", 0.7582, 0.4679, 0.616], ["O", 0.68, 0.4471, 0.3699], ["Ta", 0.2519, 0.7501, 0.1079], ["O", 0.6693, 0.2072, 0.2813], ["O", 0.8861, 0.1884, 0.948], ["O", 0.6448, 0.6061, 0.5193], ["Zr", 0.5014, 0.653, 0.6247], ["Ta", 0.9569, 0.1725, 0.8043], ["O", 0.5115, 0.3033, 0.4405], ["O", 0.6197, 0.9192, 0.8382], ["O", 0.8915, 0.2155, 0.2174], ["O", 0.7219, 0.6669, 0.1372], ["Ta", 0.6228, 0.4289, 0.5163], ["O", 0.9131, 0.2495, 0.6704], ["O", 0.644, 0.6462, 0.7294], ["O", 0.6556, 0.0197, 0.4805], ["O", 0.9207, 0.3757, 0.4203], ["O", 0.0254, 0.6295, 0.3933], ["O", 0.0727, 0.0636, 0.8125], ["O", 0.1653, 0.5309, 0.927], ["Ta", 0.3804, 0.2169, 0.0122], ["O", 0.5404, 0.8118, 0.5558], ["Zr", 0.9144, 0.3956, 0.5837], ["Ta", 0.2387, 0.0327, 0.8107], ["O", 0.3214, 0.1512, 0.1573], ["Ta", 0.0293, 0.6195, 0.9477], ["Zr", 0.1211, 0.5929, 0.5407], ["O", 0.5195, 0.5967, 0.211], ["O", 0.2318, 0.7811, 0.2658], ["O", 0.2755, 0.1286, 0.6937], ["O", 0.3801, 0.4101, 0.2877], ["Zr", 0.4138, 0.4764, 0.1327], ["Ta", 0.5724, 0.7399, 0.1816], ["O", 0.0366, 0.8732, 0.4079], ["O", 0.8084, 0.7885, 0.7003], ["O", 0.1991, 0.748, 0.5062], ["Ta", 0.5851, 0.5733, 0.8815], ["O", 0.4627, 0.5, 0.5269], ["O", 0.1779, 0.6089, 0.7059], ["O", 0.237, 0.9171, 0.0646], ["O", 0.5186, 0.2511, 0.1051], ["O", 0.3777, 0.8887, 0.4041], ["Ta", 0.2118, 0.8719, 0.4027], ["O", 0.7335, 0.5171, 0.9217], ["Ta", 0.8026, 0.5378, 0.0666], ["Ta", 0.6061, 0.1669, 0.426], ["O", 0.08, 0.7433, 0.8571], ["O", 0.446, 0.2478, 0.8583], ["Ta", 0.1988, 0.0513, 0.1391], ["O", 0.0596, 0.1118, 0.0878], ["O", 0.1054, 0.7065, 0.0777], ["Ta", 0.5328, 0.9131, 0.4351], ["O", 0.0803, 0.4295, 0.6262], ["O", 0.3596, 0.2975, 0.5981], ["O", 0.3078, 0.5998, 0.1181], ["O", 0.7255, 0.1022, 0.0858], ["O", 0.5725, 0.3414, 0.6579], ["O", 0.2203, 0.0128, 0.5019], ["O", 0.237, 0.4941, 0.4658], ["Ta", 0.1243, 0.4434, 0.7908], ["O", 0.931, 0.5894, 0.5951], ["Ta", 0.5837, 0.1113, 0.1512], ["O", 0.8912, 0.7649, 0.2247], ["O", 0.2689, 0.2439, 0.4166], ["O", 0.0625, 0.2996, 0.8323], ["O", 0.3812, 0.9628, 0.8454], ["O", 0.7662, 0.4205, 0.1631], ["O", 0.9775, 0.5269, 0.8233], ["O", 0.8762, 0.6947, 0.9955], ["O", 0.5581, 0.7136, 0.9457], ["O", 0.8374, 0.0523, 0.7561], ["O", 0.4398, 0.8074, 0.1174], ["Ta", 0.3099, 0.1389, 0.531], ["Ta", 0.7807, 0.6496, 0.6089], ["Ta", 0.8192, 0.8226, 0.0848], ["O", 0.1772, 0.9976, 0.2825], ["O", 0.32, 0.3551, 0.0378], ["O", 0.5388, 0.0453, 0.2953], ["O", 0.493, 0.037, 0.0381], ["O", 0.3119, 0.7552, 0.9344], ["O", 0.8409, 0.8963, 0.9343], ["O", 0.2788, 0.401, 0.7732], ["Ta", 0.2344, 0.7423, 0.7921], ["Ta", 0.9384, 0.7564, 0.3746], ["O", 0.891, 0.9606, 0.1379], ["O", 0.6633, 0.8656, 0.0938], ["Ta", 0.432, 0.3521, 0.7375], ["O", 0.5941, 0.81, 0.3237], ["Zr", 0.7967, 0.3332, 0.3121], ["O", 0.7203, 0.2652, 0.4865], ["O", 0.2558, 0.1223, 0.9504], ["O", 0.4566, 0.0851, 0.4986], ["O", 0.5195, 0.4838, 0.9941], ["O", 0.2022, 0.8892, 0.7392]]}, "structure_after_r2scan": {"lattice_angstrom": [[11.969, -0.043, 0.058], [-0.043, 11.309, -0.074], [0.058, -0.074, 11.995]], "sites_fractional": [["Ta", 0.9014, 0.1422, 0.0906], ["Ta", 0.3539, 0.3903, 0.4409], ["O", 0.4832, 0.5029, 0.7788], ["O", 0.9542, 0.4917, 0.037], ["Zr", 0.4726, 0.8794, 0.9407], ["O", 0.3706, 0.7048, 0.7251], ["O", 0.8107, 0.7498, 0.4927], ["Ta", 0.7618, 0.9114, 0.8055], ["O", 0.7535, 0.4596, 0.6176], ["O", 0.6718, 0.4511, 0.3745], ["Ta", 0.2658, 0.7399, 0.1084], ["O", 0.6764, 0.2043, 0.2774], ["O", 0.8992, 0.207, 0.9441], ["O", 0.6419, 0.6057, 0.5313], ["Zr", 0.4995, 0.6501, 0.6357], ["Ta", 0.9626, 0.1727, 0.8023], ["O", 0.5105, 0.3006, 0.4371], ["O", 0.6108, 0.9191, 0.8353], ["O", 0.8954, 0.246, 0.2056], ["O", 0.7131, 0.6896, 0.1128], ["Ta", 0.62, 0.424, 0.5186], ["O", 0.9154, 0.2409, 0.6689], ["O", 0.6409, 0.645, 0.735], ["O", 0.6457, 0.0123, 0.4763], ["O", 0.9119, 0.3744, 0.4214], ["O", 0.0082, 0.6286, 0.3929], ["O", 0.0738, 0.0592, 0.8097], ["O", 0.1868, 0.5647, 0.8918], ["Ta", 0.3912, 0.2016, 0.0106], ["O", 0.5173, 0.8096, 0.5595], ["Zr", 0.9078, 0.389, 0.5811], ["Ta", 0.2374, 0.0284, 0.809], ["O", 0.3226, 0.1436, 0.1516], ["Ta", 0.0394, 0.623, 0.9529], ["Zr", 0.114, 0.5931, 0.5272], ["O", 0.5328, 0.5948, 0.2061], ["O", 0.235, 0.7759, 0.2598], ["O", 0.2759, 0.122, 0.6906], ["O", 0.3868, 0.4165, 0.2935], ["Zr", 0.4335, 0.4607, 0.1367], ["Ta", 0.5715, 0.7471, 0.1814], ["O", 0.0319, 0.8773, 0.4055], ["O", 0.8072, 0.7852, 0.7115], ["O", 0.1904, 0.7472, 0.4913], ["Ta", 0.5904, 0.5683, 0.8867], ["O", 0.4611, 0.4995, 0.5328], ["O", 0.1644, 0.6158, 0.6885], ["O", 0.226, 0.9081, 0.068], ["O", 0.5222, 0.2423, 0.1099], ["O", 0.3689, 0.8881, 0.3968], ["Ta", 0.2058, 0.875, 0.3916], ["O", 0.742, 0.5282, 0.9219], ["Ta", 0.8134, 0.5499, 0.0614], ["Ta", 0.6024, 0.1615, 0.4166], ["O", 0.0731, 0.7559, 0.8696], ["O", 0.4432, 0.2393, 0.8552], ["Ta", 0.1946, 0.0522, 0.1342], ["O", 0.0617, 0.1246, 0.0876], ["O", 0.1269, 0.6733, 0.0812], ["Ta", 0.519, 0.9071, 0.4372], ["O", 0.0753, 0.4232, 0.6162], ["O", 0.3586, 0.2962, 0.5938], ["O", 0.3328, 0.5906, 0.1134], ["O", 0.7357, 0.1218, 0.079], ["O", 0.5645, 0.3311, 0.6528], ["O", 0.2132, 0.0117, 0.4975], ["O", 0.2357, 0.4941, 0.4637], ["Ta", 0.1269, 0.449, 0.769], ["O", 0.9239, 0.5835, 0.5989], ["Ta", 0.5975, 0.0988, 0.1475], ["O", 0.8648, 0.7784, 0.2448], ["O", 0.2739, 0.2413, 0.4159], ["O", 0.0722, 0.3, 0.8171], ["O", 0.3832, 0.9678, 0.8385], ["O", 0.7749, 0.4542, 0.1781], ["O", 0.9928, 0.5258, 0.826], ["O", 0.9025, 0.7023, 0.0335], ["O", 0.5552, 0.7137, 0.9453], ["O", 0.8362, 0.0508, 0.7759], ["O", 0.4421, 0.8106, 0.1159], ["Ta", 0.3097, 0.1358, 0.5303], ["Ta", 0.7771, 0.6469, 0.6164], ["Ta", 0.8146, 0.8403, 0.1011], ["O", 0.1708, 0.0, 0.2764], ["O", 0.3373, 0.3483, 0.0377], ["O", 0.539, 0.0464, 0.2914], ["O", 0.4971, 0.0377, 0.031], ["O", 0.3177, 0.759, 0.9386], ["O", 0.8146, 0.8799, 0.9444], ["O", 0.2808, 0.4036, 0.7629], ["Ta", 0.2311, 0.7208, 0.8051], ["Ta", 0.926, 0.7629, 0.3844], ["O", 0.8963, 0.9779, 0.136], ["O", 0.6653, 0.9035, 0.1317], ["Ta", 0.4296, 0.3446, 0.7367], ["O", 0.5831, 0.8021, 0.3294], ["Zr", 0.7912, 0.3435, 0.3113], ["O", 0.7142, 0.2625, 0.4823], ["O", 0.2574, 0.1155, 0.9511], ["O", 0.4519, 0.0786, 0.494], ["O", 0.5377, 0.473, 0.999], ["O", 0.207, 0.876, 0.7504]]}, "run_times": ["r²SCAN and HSE06 on the channel's crystal in our DFT code (8 atoms): 52 s on 16 vCPUs (AMD EPYC).", "melt, quench and vibrations of the glass with PET-MAD, 6 runs (102 atoms): 1,715 to 2,335 s each on 4 vCPUs (AMD EPYC).", "r²SCAN relaxation of the glass in our DFT code, 6 runs (102 atoms): 155 to 706 s each on 16 vCPUs (AMD EPYC, Intel Xeon).", "levels of the glass in our DFT code, once with HSE06 and twice with dielectric-dependent PBE0, 6 runs (102 atoms): 249 to 494 s each on 16 vCPUs (AMD EPYC, Intel Xeon).", "melt and quench of the insulator on the channel with PET-MAD, 10 runs (253 atoms): 790 to 1,786 s each on 16 vCPUs (AMD EPYC, Intel Xeon).", "r²SCAN relaxation of the stack in our DFT code, 10 runs (253 atoms): 319 to 765 s each on 16 vCPUs (AMD EPYC, Intel Xeon)."]}